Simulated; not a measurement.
{"formula": "KMnCl3·2H2O", "space_group": "P-1", "property": "lattice thermal conductivity", "of": {"temperature_K": 300}, "method": {"name": "the phonons' Boltzmann equation with three-phonon, four-phonon and isotope scattering but none by spins, and wave-like tunnelling between branches, on forces from r²SCAN+U", "program": "The DFT code, phono3py 4.13 and FourPhonon 1.3, with our own scripts for the force constants", "known_error": "In our tests near 300 K, some in PBEsol, crystals that were too anharmonic for this method or had imaginary modes came out at 0.3 to 4 times the measured value."}, "notes": ["The forces are those of the ferromagnetic state that was calculated, at 0 K. Heat that the spins carry is left out, and so is their scattering of phonons. That scattering would lower the lattice's part, above all where the spins are disordered. In our test at 300 K, MnF₂, MnO and MnTe, and NiO and Fe₂O₃ with a U, came out at 0.7 to 1.4 times their measured conductivities, but Cr₂O₃ at 3.4 times.", "An element's sites are numbered in the order in which the structure lists them.", "Wavevectors q are in the reciprocal axes of the conventional cell.", "The remaining notes are on the crystal's structure and ground state.", "In our tests on five chlorides and bromides, the gap in r²SCAN with a U was up to 1.5 eV too narrow.", "r²SCAN+U can choose the wrong magnetic order, or give one to a crystal that really has none."], "caution": "Some of these results are doubtful; see the notes after them.", "values": {"conductivity_W_per_m_K": null}, "structure": {"cell": {"a": 6.412, "b": 6.916, "c": 9.269, "alpha": 69.12, "beta": 88.93, "gamma": 67.57}, "sites": [["K", "2i", 0.0824, 0.1414, 0.1967], ["Mn", "2i", 0.3792, 0.4673, 0.3248], ["O", "2i", 0.267, 0.2149, 0.4808], ["O", "2i", 0.4691, 0.7384, 0.166], ["H", "2i", 0.1056, 0.2653, 0.4927], ["H", "2i", 0.3452, 0.0938, 0.5805], ["H", "2i", 0.3753, 0.2775, 0.8131], ["H", "2i", 0.4537, 0.7529, 0.0573], ["Cl", "2i", 0.0027, 0.3442, 0.8341], ["Cl", "2i", 0.243, 0.7037, 0.4978], ["Cl", "2i", 0.4404, 0.7993, 0.812]], "relaxed_in": "r²SCAN+U (U = 1.7 eV on Mn)", "starting_structure": "a measured one from the Crystallography Open Database"}, "ground_state": {"method": "r²SCAN+U", "program": "dft", "energy_above_hull_meV_per_atom": 0, "magnetic_order": "ferromagnetic", "kind_of_order_is_decided_in_this_method": false}, "notes_on_the_results": {"notes": ["The conductivity isn't settled, since the calculation gives its phonons a mean width of 19.5% of their frequencies, counting none as over 100%, which is too wide for the method, whose limit is 8%. That width may be the method's error, since the crystal has stiff bonds, with phonons up to 3581 cm⁻¹, and where such bonds swing, as in a molecular ion, this method can overstate four-phonon scattering. Without four-phonon scattering, whose calculated rates are unsure once they are so high, the mean width would be 5.4%. The fitted force constants give no imaginary phonon.", "The solution itself came to 1.14 W/(m K), as a mean over directions. That and the figures below may be far off, and count as no values. In our tests, crystals that were too anharmonic mostly came out at 0.4 to 0.9 times their measured conductivities, but CuI at 4 times. The force constants were fitted to the forces in 142 randomly displaced supercells, with Born charges found by perturbation theory with PBEsol+U, on the crystal as relaxed in that, with a U of 3.9 eV on Mn.", "By direction, the solution came to 1.52 W/(m K) along a, 0.69 along b and 1.06 along c, and its principal values are 0.66, 1.08 and 1.67. The lowest lies 12° from b.", "The heat capacity is 1.82 MJ/(m³ K). In displacements as large as classical thermal motion's, the cubic forces are 23% of the harmonic ones. The strongest bonds set that figure, which says little of a loosely held atom. Over all the modes, most of which carry little heat, the phonons' widths are on average 19.5% of their frequencies, and would be 5.4% without four-phonon scattering. Four-phonon collisions make 36% of the scattering of those that carry the heat.", "Half of the heat is carried by phonons below 32 cm⁻¹, and nine tenths below 127, in a spectrum that reaches 3581 and whose widest gap runs from 1644 to 3462. Half is carried by free paths of over 5.9 nm, in modes that hold 0.72% of the heat capacity. Half is carried by phonons that are faster than 1.9 km/s, and half by those that live longer than 2.6 ps. These medians follow whichever modes still carry the heat, so more scattering can raise them. Those figures are of the mean over directions. In the worst one, half of the heat is carried by modes that hold 0.45% of the heat capacity, and the carriers' velocities have a median component that way of 1.3 km/s, and their lifetimes a median of 3.1 ps. In the best, those are 0.65%, 1.4 km/s and 2.1 ps.", "By frequency, in steps of 20 cm⁻¹ from zero, the shares of the heat are 23, 40, 13, 6, 5, 3, 2, 2, 1 and 1%, with 5% above 200. By branch, counted from the lowest at each wavevector, the first 6 carry 30, 22, 20, 3, 2 and 1%, and the other 60 together 22%.", "These are the 8 modes with the largest shares of the heat on this mesh of 315 wavevectors, each with its number of equivalent wavevectors, its frequency, speed and lifetime, and their joint share: branch 1 at q = (1/9, 0, 0), ×2, 11 cm⁻¹, 2.1 km/s, 26 ps, 3.5%; branch 3 at q = (1/9, 1/7, 0), ×2, 30 cm⁻¹, 3.9 km/s, 5.5 ps, 3.1%; branch 2 at q = (0, 0, 1/5), ×2, 15 cm⁻¹, 1.8 km/s, 22 ps, 2.8%; branch 3 at q = (1/9, 0, 0), ×2, 28 cm⁻¹, 4.5 km/s, 3.9 ps, 2.4%; branch 1 at q = (0, 1/7, 1/5), ×2, 15 cm⁻¹, 2.1 km/s, 14 ps, 2.4%; branch 1 at q = (0, 1/7, 0), ×2, 13 cm⁻¹, 1.7 km/s, 21 ps, 2.2%; branch 1 at q = (1/9, 1/7, 0), ×2, 16 cm⁻¹, 2.0 km/s, 15 ps, 2.2%; branch 3 at q = (0, 1/7, 1/5), ×2, 30 cm⁻¹, 3.1 km/s, 4.4 ps, 1.7%. The modes nearest Γ also stand for the longer waves that the mesh misses, so their shares, and those of the lowest frequencies, depend on the mesh. The four-phonon rates are sampled at random, so the lifetime and share of a mode that is scattered mostly that way can be far off.", "It would be 23% higher without four-phonon scattering, the same with one isotope of each element, and the same by relaxation times, which treat every collision as resisting the flow. Tunnelling between modes gives 68% of it, or 0.77 W/(m K), which is left out of the shares of the heat above. Our own correction for the longest sound waves, which phono3py's mesh samples poorly, gives 5% of the conductivity. In grains of 100 nm, whose walls scatter every phonon, it is 1.10 W/(m K), or 96% as much. That includes 0.77 W/(m K) of tunnelling, which was calculated again with the walls' scattering added to the modes' widths. Of the heat in those grains, tunnelling aside, half is carried below 36 cm⁻¹ and nine tenths below 135, and the lowest three branches carry 69%. With tunnelling, the conductivity within such a grain is 1.47 W/(m K) along a, 0.66 along b and 1.02 along c. Tunnelling isn't calculated again for the mean values without four-phonon scattering and with one isotope of each element, but is held at 0.77 W/(m K).", "By the fitted force constants, the lowest optical mode at Γ is 40 cm⁻¹, with 50% of its kinetic energy on Cl (26% on Cl3 and 17% on Cl1), 31% on K and 11% on Mn; and the lowest mode of the waves that double the cell, at q = (0, 0, 1/2), is 19 cm⁻¹, with 43% of its kinetic energy on Cl (16% on Cl2 and 14% on Cl3), 24% on Mn, 17% on K and 14% on O. Under 40 cm⁻¹ the fit can be off by tens of cm⁻¹, and can hide a weak instability. A mode can be low because its atoms are heavy, so these shares needn't show which atom is held most loosely.", "At 300 K its phonons are strongly damped. Heat then also shifts their frequencies, which is left out, and can change the value by a third or more. The widths and the four-phonon share may be too high, and the conductivity too low, since the crystal has stiff bonds, with phonons up to 3581 cm⁻¹, and where such bonds swing, as in a molecular ion, this method can overstate four-phonon scattering. Hydrogen's zero-point motion is large, and its effect on the force constants is left out. In our test, r²SCAN gave LiH 1.5 times its measured conductivity, and NaH 3 times a pressed pellet's.", "In its harmonic spectrum, by frozen waves, a mode at Γ or on the zone's boundary is too soft, beside the calculation's noise, to be sure of its frequency or that it's real.", "The remaining notes are on the crystal's structure and ground state.", "The magnetic order is undecided, since the lowest states are too close to rank with confidence.", "The gap depends on the order: in r²SCAN+U and on the same k-points, another state, with opposed spins and no net moment, has a gap that is 0.22 eV wider."]}, "run_times": {"this_property": ["Drawing of randomly displaced supercells: 3 s on 4 vCPUs (AMD EPYC).", "r²SCAN+U single point, 146 runs (spin-polarised): from 8 s (66 atoms, 2 k-points) to 35 s (88 atoms, 4 k-points) on 16 vCPUs, summing to 44 min.", "PBEsol+U single point, 2 runs (22 atoms, spin-polarised): 9 s (36 k-points) and 18 s (120 k-points) on 16 vCPUs (AMD EPYC).", "PBEsol+U relaxation (22 atoms, 36 k-points, spin-polarised, 6 steps): 16 s on 16 vCPUs (AMD EPYC).", "PBEsol+U single point with band energies, 2 runs (22 atoms, 120 k-points, spin-polarised): 23 s (bands at 22 k-points) and 26 s (bands at 130 k-points) on 16 vCPUs (AMD EPYC).", "PBEsol+U DFPT permittivity and Born charges with their ground state (22 atoms, 36 k-points, further k-points of its own for the field's response, spin-polarised): 42 s on 16 vCPUs (AMD EPYC).", "phono3py and FourPhonon, phonon Boltzmann transport with three-phonon scattering and randomly sampled four-phonon processes, after a fit of force constants to given forces (22 atoms, 315 three-phonon q-points): 18 min on 16 vCPUs (AMD EPYC).", "Together these used 17 vCPU-hours."]}}